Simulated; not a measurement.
{"formula": "CrN2Se2", "space_group": "C2/m", "property": "altermagnetism and spin splitting", "method": {"name": "r²SCAN+rVV10", "program": "dft", "known_error": "Its classing of a given order agreed with a second analysis for all 137 antiferromagnets in our tests, so it is as sure as the calculated order and structure."}, "notes": ["These values belong to the calculated collinear order, which may well not be the real one, and another order would have others.", "The remaining notes are on the crystal's structure and ground state.", "r²SCAN+rVV10 can give a metal moments that are too large, or that the real one lacks, and can choose the wrong order."], "caution": "The crystal's structure or ground state is in some doubt; see the notes after the results.", "values": {"is_altermagnet": false, "largest_spin_moment_within_a_sphere_μB": 2.49}, "structure": {"cell": {"a": 5.862, "b": 3.344, "c": 10.362, "beta": 96.45}, "sites": [["Cr", "2a", 0, 0, 0], ["N", "4i", 0.4489, 0, 0.4525], ["Se", "4i", 0.3011, 0, 0.8496]], "relaxed_in": "r²SCAN+rVV10", "starting_structure": "a calculated one from the Alexandria database"}, "ground_state": {"method": "r²SCAN+rVV10", "program": "dft", "energy_above_hull_meV_per_atom": 59, "magnetic_order": "antiferromagnetic"}, "notes_on_the_results": {"notes": ["In the calculated order, spins are opposed in all of the Cr–Cr pairs at 3.34 Å and in half at 3.37 Å. The real crystal's pattern can be another.", "It isn't an altermagnet, since a translation takes one spin's atoms to the other's, which makes the two spins' bands the same at every k-point. None of the orders that were searched is one.", "The remaining notes are on the crystal's structure and ground state.", "In its magnetic order, a distortion shifts atoms by up to 0.07 Å, which is averaged out in the structure that is given.", "The ground state's bands, in r²SCAN+rVV10, touch or overlap only slightly, and that functional can close a real gap."]}}